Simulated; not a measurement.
{"formula": "CaZn(CO3)2", "space_group": "R-3", "property": "electronic permittivity and Born charges", "method": {"name": "HSE06 perturbation theory, with the ions held, on the structure from r²SCAN", "program": "dft", "known_error": "In our tests of HSE06 on 19 crystals without moments, the electronic permittivity was typically 2% from the measured one, and at worst 35% too low."}, "notes": ["The indices and the reflectance, at normal incidence, hold well below the gap and above the vibrations, and the polarisability is by Clausius and Mossotti's relation. A single permittivity is a mean over directions, and the single index and the reflectance follow from the mean electronic permittivity. The principal indices are listed lowest first, and the birefringence is their spread.", "Tensors have x along a and y in the plane of a and b, and a Born tensor is that of the atom at its site's listed position, with a row for each direction of the field.", "The structure's stability wasn't tested in HSE06.", "The remaining notes are on the crystal's structure and ground state.", "The gap in r²SCAN is typically 20 to 30% too narrow, by our tests."], "values": {"electronic_permittivity": 2.8, "refractive_index": 1.67, "principal_refractive_indices": [1.543, 1.733, 1.733], "birefringence": 0.189, "reflectance_below_the_gap": 0.063, "electronic_polarisability_Å3_per_formula_unit": 9.57, "electronic_permittivity_tensor": [[3.0, 0, 0], [0, 3.0, 0], [0, 0, 2.38]], "born_charges_e": [{"site": "Ca", "mean": 2.48, "tensor": [[2.45, 0.18, 0], [-0.18, 2.45, 0], [0, 0, 2.54]]}, {"site": "Zn", "mean": 2.5, "tensor": [[2.64, -0.26, 0], [0.26, 2.64, 0], [0, 0, 2.21]]}, {"site": "C", "mean": 2.33, "tensor": [[3.3, 0.15, 0], [-0.15, 3.3, 0], [0, 0, 0.39]]}, {"site": "O", "mean": -1.61, "tensor": [[-1.49, 0.49, 0.2], [0.56, -2.41, 0.1], [0.17, 0.09, -0.92]]}]}, "measured": ["Measured: refractive index 1.75 (minrecordite, at 589 nm, in the basal plane)."], "structure": {"cell": {"a": 4.812, "c": 16.017}, "sites": [["Ca", "3a", 0, 0, 0], ["Zn", "3b", 0, 0, 0.5], ["C", "6c", 0, 0, 0.2423], ["O", "18f", 0.0275, 0.2799, 0.2436]], "relaxed_in": "r²SCAN", "starting_structure": "a calculated one from the Materials Project"}, "ground_state": {"method": "r²SCAN", "program": "dft", "energy_above_hull_meV_per_atom": 1, "magnetic_order": "none"}, "run_times": {"this_property": ["HSE06 single point (10 atoms, 25 k-points): 6 s on 16 vCPUs (AMD EPYC).", "HSE06 DFPT permittivity and Born charges with their ground state (10 atoms, 25 k-points, 72-point k-mesh for the field's response in a reduced basis, 3×3×3 k-mesh for the exact exchange in that response): 6.3 min on 32 vCPUs (AMD EPYC).", "Together these used 3.4 vCPU-hours."]}}